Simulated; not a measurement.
{"formula": "Cd2Ge2As3P", "space_group": "C2", "property": "point defect", "of": {"defect": "Nd on Cd's site"}, "method": {"name": "HSE06 supercell at one k-point, with the atoms held where r²SCAN+rVV10 left them after a search in PBEsol, and corrected for its size, with the 4f electrons of Nd held in the core, as many as Nd³⁺ has", "program": "VASP 6.6.1, with our DFT code for the band gap and the permittivities, and pydefect 0.10.1 for the correction", "known_error": "This sort of defect wasn't checked systematically, but donors' levels deeper than 0.1 eV were 0.3 eV from measured ones on average, and anion vacancies' 0.5 eV; any level at which the 4f shell of Nd gains or loses an electron is missing, and so is any charge that needs one."}, "notes": ["Only the nearest neighbours are listed, so longer bonds may be left out.", "A shallow level's depth isn't the hybrid's own, since the model takes its mass and permittivity from the study in r²SCAN."], "caution": "Some of these results are doubtful; see the notes after them.", "values": {"host_band_gap_eV": 0.82, "stable_charges": [1, 0], "transition_levels": [{"charges": "+1/0", "above_valence_band_eV": 0.82, "below_conduction_band_eV": 0.0, "kind": "shallow donor"}]}, "structure": {"cell": {"a": 12.538, "b": 5.921, "c": 5.879, "beta": 117.47}, "sites": [["Cd", "4c", 0.1205, 0, 0.8608], ["Ge", "4c", 0.1236, 0.5125, 0.3781], ["As", "2a", 0, 0.2878, 0], ["As", "4c", 0.2505, 0.2608, 0.7244], ["P", "2b", 0, 0.7225, 0.5]], "relaxed_in": "r²SCAN+rVV10", "starting_structure": "a calculated one from the Open Quantum Materials Database"}, "ground_state": {"method": "r²SCAN+rVV10", "program": "our DFT code", "energy_above_hull_meV_per_atom": 2, "magnetic_order": "none"}, "notes_on_the_results": {"notes": ["Charges from +1 to −3 were calculated, in a supercell of 48 atoms whose images lie 10.9 Å apart. There, at one mean-value k-point, away from Γ, VASP relaxed 19 defect structures with PBEsol, and then, with r²SCAN+rVV10, the best at each charge that the defect held. A relaxation stops, often at its first step in the second functional, once it is predicted to gain under 4 meV more in the first or 8 meV in the second, and that gain is counted. One that runs out of steps may have up to 50 meV left. The size correction (after Kumagai and Oba) uses a static permittivity of 13.7 to 14.2 by axis, from our DFT code's perturbation theory with r²SCAN. That functional gives this crystal a direct gap of only 0.45 eV, so the permittivity is a rough one, from a coarse k-mesh that avoids the points of high symmetry.", "VASP then ran HSE06 on three of the defect's structures and on the perfect cell, with the atoms held. Those are the states that were stable in r²SCAN or might become so, and the hybrid hasn't tested any other charge. The valence-band top is the perfect cell's highest level, moved by r²SCAN's step from its k-point to the true top, and the gap of 0.8 eV is HSE06's by our DFT code.", "As the Fermi level rises through the gap, the defect's charge goes from +1 to 0. (+1/0) is shallow: no deeper state of its electron was found, and a hydrogen-like model with a calculated band mass of 0.07 free-electron masses binds it by under 0.01 eV. No negative state was found to be stable in the gap (though the crossing (+1/−1) lies only 0.32 eV inside the conduction band).", "Counting from the valence-band top, the study from r²SCAN+rVV10's energies, in the same gap, has (+1/0) shallow, under 0.01 eV from the conduction-band bottom by a hydrogen-like model.", "At a charge of +1, it has 1 P at 2.72 Å and 3 As at 2.84 to 3.05 Å, where Cd had 1 P at 2.55 Å and 3 As at 2.63 Å, and lies 0.8 Å off the site.", "At a charge of −3 at least one starting structure didn't settle, or rearranged the whole cell, and is left out. The 4f electrons of Nd are held in the core, so any band edge, level or trapping that they would bring is left out.", "The remaining notes are on the crystal's structure and ground state.", "In r²SCAN+rVV10, a gap as narrow as this crystal's is often half the real one, or less."]}, "run_times": {"this_property": ["Our DFT code, r²SCAN single point, 2 runs (8 atoms): 12 s (48 k-points) and 16 s (200 k-points) on 4 vCPUs (Intel Xeon 6975P-C).", "Our DFT code, r²SCAN single point with band energies, 3 runs (8 atoms): from 11 s (135 k-points, bands at 5 k-points) to 31 s (135 k-points, bands at 172 k-points) on 4 vCPUs, summing to 60 s.", "Our DFT code, HSE06 single point with band energies (8 atoms, 75 k-points, bands at 2 k-points): 69 s on 16 vCPUs (AMD EPYC).", "Our DFT code, r²SCAN DFPT permittivity and Born charges with their ground state (8 atoms, 50 k-points): 1.9 min on 16 vCPUs (AMD EPYC).", "Our DFT code, r²SCAN DFPT Γ-point phonons with their ground state (8 atoms, 50 k-points): 13 min on 16 vCPUs (AMD EPYC).", "pydefect, finite-size charge corrections, 22 runs: 2 to 3 s each on 4 vCPUs, summing to 45 s.", "Its runs, timed or not, include those on the perfect crystal, and the semilocal search for the defect's structures."]}}